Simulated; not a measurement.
{"formula": "Ag5In", "space_group": "C2/m", "property": "optical response and colour of a metal", "method": {"name": "r²SCAN", "program": "dft", "known_error": "In our tests on 21 metals, its reflectance near 633 nm missed the measured one by 4 percentage points in the median, but by 19 to 28 in copper, TiN and AuAl₂, and in an earlier test by 38 in VN."}, "notes": ["The spectrum is that of independent particles, without local fields or spin–orbit coupling. The free electrons' damping isn't calculated, but taken as 0.1 eV. The transitions between bands are smeared by 0.1 eV, and their lifetimes, which would smooth peaks and dips, are left out.", "A reflectance is a flat surface's at normal incidence, and the colour is that of its mirror reflection in daylight. They and ε are means over polarisations. The film is free-standing and has that mean ε, and the sunlight is AM1.5G. The sphere is far smaller than the wavelength, and a value for a range is a mean over photon energy.", "r²SCAN puts the filled d bands of Ag too high, so any transitions from them begin too low, in a true metal by some tenths of an eV.", "The lowest plasmon is taken as the first energy at which ε₁ rises through zero with an ε₂ under 2, or under 5 if that zero is sharp."], "structure": {"cell": {"a": 5.077, "b": 8.842, "c": 5.091, "beta": 109.24}, "sites": [["Ag", "2a", 0, 0, 0], ["Ag", "4g", 0, 0.3322, 0], ["Ag", "4h", 0, 0.1665, 0.5], ["In", "2d", 0, 0.5, 0.5]], "relaxed_in": "r²SCAN", "starting_structure": "a calculated one from the Alexandria database"}, "values": {"unscreened_plasma_energy_of_free_electrons_eV": 8.14, "least_unscreened_plasma_energy_over_polarisations_eV": 7.95, "polarisation_of_plasmon_and_onset": "none, as they are those of the mean ε", "lowest_plasmon_eV": null, "interband_onset_eV": null, "reflectance_percent": {"450 nm": 66, "550 nm": 74, "633 nm": 86, "650 nm": 87}, "permittivity_at_633_nm": {"ε1": -16, "ε2": 5.5}, "interband_ε2": {"0.5 eV": 58, "0.75 eV": 40, "1 eV": 23, "1.25 eV": 11, "1.5 eV": 6.5, "2 eV": 4.8, "3 eV": 5.6, "5 eV": 3.2}, "plasmonic_quality_−ε1/ε2_at_633_nm": 2.8, "colour_CIELAB": {"L*": 90, "a*": 4, "b*": 8, "C*": 9}, "sunlight_absorbed_by_an_opaque_piece_percent": 16, "daylight_through_a_10_nm_film_percent": 42, "width_of_hyperbolic_range_eV": 0.0, "absorption_of_a_small_sphere_in_water_um2_per_um3": {"400 to 700 nm": 25, "700 to 1350 nm": 1.2}, "mean_interband_ε2_from_800_to_2500_nm": 26}, "ground_state": {"method": "r²SCAN", "program": "dft", "energy_above_hull_meV_per_atom": 0, "magnetic_order": "none"}, "notes_on_the_results": {"notes": ["The free electrons' plasma energy is 8.14 eV (8.4 at 21° from c, 8.1 along b and 8.0 at 40° from a). The mean ε₁ first rises through zero at 7.22 eV, but with an ε₂ of 2.3 that is too damped to count as a plasmon. With such a loss a zero counts only if its width is under a fifth of its energy, and this one's width is more than that energy. The mean ε has no plasmon up to 22 eV.", "Up to 8 eV, the mean ε₂ of the transitions between bands has a local peak of 6.7 at 2.4 eV. It is already over 1 at 0.3 eV, the lowest energy that is looked at, so no onset is given.", "At 633 nm, depending on the polarisation, the reflectance runs from 81 to 89%, a contrast of 8 points.", "Between 0.5 and 5 eV, a small sphere of it in water absorbs with its most prominent peak at 4.96 eV, where its cross-section for each volume is 120 μm² per μm³ and ε is −1.7 + 3.3i for the polarisation that absorbs most. The sphere's plasmon needs ε₁ near −3.5 and a small ε₂.", "From 7.14 eV to 7.30 eV, ε₁ is negative for one polarisation and positive for another. But to count as hyperbolic it has to be larger in size than ε₂ in both, and no such range is 0.05 eV wide. Within that stretch it comes nearest at 7.23 eV, where ε is −0.03 + 2.3i at 5° from c and 0.03 + 2.3i nearly perpendicular to the bc plane."]}, "run_times": {"this_property": ["r²SCAN single point with independent-particle optics (6 atoms, 576 k-points, 288-point k-mesh for the optics, 89 bands, k·p interpolation between the k-points): 89 s on 4 vCPUs (AMD EPYC)."]}}